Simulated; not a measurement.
{"material": "AlN with B on 16.7% of the cation sites, with the dopants filling whole columns along c, stress-free", "series": ["AlN with 8 B on cation sites, in a cell of 48 formula units, stress-free: the dopants' arrangement changes", "AlN with 8 X on cation sites, in a cell of 48 formula units, with the dopants filling whole columns along c, stress-free: the element X changes", "AlN with n B on cation sites, in a cell of 48 formula units, with the dopants filling whole columns along c, stress-free: the number n changes"], "method": "Plane-wave PAW DFT in our DFT code, with static nuclei, in a neutral periodic cell of 48 formula units, Al40B8N48. Structures were searched with the learned potential PET-MAD, which also proposed the steps, and relaxed on r²SCAN+rVV10's forces at the k-point (¼, ¼, ¼). Values in r²SCAN, PBEsol and LDA are each relaxed again in that functional, on its own lattice, and HSE06's are single points on the r²SCAN+rVV10 structures. Energies, gaps and charges are taken on four k-points that include Γ, after a search for lower electronic states, which also tries spin in the main method, and in the others if the gap is narrow. A gap is between the last filled and the first empty level there, a defect's included. The smooth cutoff is centred at 570 eV, or 510 eV in HSE06. The cell's size and c/a are free, and it keeps its hexagonal shape. Coordinations are Hoppe's effective ones, with their weighted bond lengths. The dopants' and vacancies' sites aren't searched again in the reversed state, so it can differ in energy. Uniform reversal is a climbing elastic band on which the columns of atoms along c are held in step. The atoms are otherwise free. A barrier is its top over the starting state. That top wasn't tested for a second unstable direction, so a lower way may lie beside it. The polarisation is half the charge that a reversal moves along c, by Berry phases. Those phases, and the images' and the reversed state's energies, are at (¼, ¼, ¼). The steepest slope is the field along c at which the band's own path would run downhill throughout. Nothing is relaxed in a field, so it only estimates the intrinsic coercive field. Real films switch by nuclei and moving walls, at lower fields. The free path holds no atoms, and its barrier depends on the cell's size. It was searched with PET-MAD, on which its way between the saddles rests. The other methods have only the saddle that is highest in the main one.", "known_errors": ["The checks against measurements give mean differences, for r²SCAN+rVV10 unless another method is named. Our marks were set beforehand. A value's is in brackets, and changes between compositions or stresses have to be within 50% of their size, with 80% going the right way.", "The polarisation, against the remanent one of AlScN, AlBN, AlYN, AlGdN, GaScN and ZnMgO films: 7% off on 15 values (mark 10%); the changes are 37% off; 6 of 6 go the right way. This met our marks.", "The steepest slope of a uniform reversal's energy against its polarisation, in stress-free cells, against alloy films' coercive fields: 4.0 times as large on 9 values (mark 50%). This missed our marks. In clamped AlScN it's 6 times. Films switch by nuclei and moving walls.", "That slope's relative changes, against those of coercive fields: the changes are 39% off; 12 of 14 go the right way. This met our marks.", "Barriers have no measured values. Other dopants weren't checked, nor the effects of vacancies.", "VASP's r²SCAN+rVV10 differs by 1% on 6 barriers (of 228 meV per formula unit on average).", "In undoped crystals, on 24 barriers (of 409 meV per formula unit on average), the differences from the RPA are 3% for r²SCAN+rVV10, 4% for r²SCAN, 8% for PBEsol, 4% for LDA and 2% for HSE06.", "The free path is searched twice, the second time harder, and the lower sound one is kept. ", "Our DFT code warns that the Berry phases' mesh is coarse, but 2×2×4 k-points changed 7 polarisations by 0.2% at most.", "Another quasi-random arrangement of the dopants changed 12 uniform barriers by 4% on average, and 19 meV per formula unit at most."], "starting_state": {"r²SCAN+rVV10": {"a_A": 3.021, "c_A": 4.821, "c_over_a": 1.596, "mean_u": 0.383, "least_and_most_buckling_of_a_column_A": [0.47, 0.81], "volume_per_cation_site_A3": 19.06, "by_element": {"Al": {"coordination": 4.0, "bond_A": 1.879, "bader_charge_e": 2.5}, "B": {"coordination": 3.9, "bond_A": 1.64, "bader_charge_e": 2.21}, "N": {"coordination": 3.6, "bond_A": 1.811, "bader_charge_e": -2.45}}}, "gap_eV": {"r²SCAN+rVV10": 5.15, "HSE06": 5.92}}, "uniform_reversal": {"by the layered hexagonal structure": {"motion": "Each buckled layer flattens, and buckles the other way.", "barrier_meV_per_formula_unit": {"r²SCAN+rVV10": 390.9, "r²SCAN": 397.3, "PBEsol": 357.8, "LDA": 362.8, "HSE06": 395.2}, "polarisation_uC_per_cm2": {"r²SCAN+rVV10": 141.1, "r²SCAN": 140.9, "PBEsol": 139.7, "LDA": 142.0}, "steepest_slope_as_a_field_there_and_back_MV_per_cm": {"r²SCAN+rVV10": [38.7, 38.7], "r²SCAN": [38.9, 38.9], "PBEsol": [35.6, 35.6], "LDA": [36.9, 36.9]}, "reversed_state's_energy_meV_per_formula_unit": {"r²SCAN+rVV10": 0.0, "r²SCAN": 0.0, "PBEsol": 0.0, "LDA": 0.0}, "r²SCAN+rVV10": {"anions'_mean_travel_against_the_cations_A": 1.128, "effective_charge_of_an_anion_over_that_travel_e": -2.98, "images": {"charge_switched_uC_per_cm2": [0.0, 8.0, 19.4, 36.3, 61.2, 96.1, 141.1, 186.2, 221.0, 245.9, 262.9, 274.3, 282.3], "energy_meV_per_formula_unit": [0.0, 20.1, 71.1, 146.2, 239.3, 339.3, 391.4, 339.4, 239.5, 146.4, 71.2, 20.1, 0.0], "largest_force_left_eV_per_A": 0.06}}, "top": {"r²SCAN+rVV10": {"a_A": 3.142, "c_A": 4.292, "c_over_a": 1.366, "mean_u": 0.5, "least_and_most_buckling_of_a_column_A": [0.0, 0.0], "volume_per_cation_site_A3": 18.35, "by_element": {"Al": {"coordination": 4.1, "bond_A": 1.909, "bader_charge_e": 2.52}, "B": {"coordination": 2.9, "bond_A": 1.58, "bader_charge_e": 2.2}, "N": {"coordination": 3.4, "bond_A": 1.811, "bader_charge_e": -2.47}}}, "gap_eV": {"r²SCAN+rVV10": 2.9, "HSE06": 3.59}}}}, "lowest_free_path_found": {"search": "PET-MAD relaxed 10 paths, towards 1 reversed state. The one that was kept, by its r²SCAN+rVV10 top, began as the route by the layered hexagonal structure, taken by single columns. It has 21 high summits in PET-MAD, of which r²SCAN+rVV10 refined 1.", "barrier_meV_per_formula_unit": {"r²SCAN+rVV10": 90.1, "r²SCAN": 87.0, "PBEsol": 87.5, "LDA": 91.2, "HSE06": 87.7}, "r²SCAN+rVV10": {"barrier_eV_per_cell": 4.32, "barrier_over_the_lowest_uniform_one": 0.23, "columns_at_the_top": {"under a fifth of the way": 5, "on their way": 1, "over four fifths of the way": 18}}, "top": {"r²SCAN+rVV10": {"a_A": 3.032, "c_A": 4.868, "c_over_a": 1.605, "mean_u": 0.5629, "least_and_most_buckling_of_a_column_A": [-0.81, 0.85], "volume_per_cation_site_A3": 19.38, "by_element": {"Al": {"coordination": 3.9, "bond_A": 1.875, "bader_charge_e": 2.5}, "B": {"coordination": 3.9, "bond_A": 1.631, "bader_charge_e": 2.22}, "N": {"coordination": 3.6, "bond_A": 1.806, "bader_charge_e": -2.45}}}, "gap_eV": {"r²SCAN+rVV10": 4.66, "HSE06": 5.4}}}, "changes": {"from": "AlN with B on 16.7% of the cation sites, stress-free", "the barrier to uniform reversal by the layered hexagonal structure, in meV per formula unit": {"r²SCAN+rVV10": 91.3, "r²SCAN": 96.8, "PBEsol": 74.7, "LDA": 71.3, "HSE06": 93.6, "methods_agree_on_the_sign": "yes"}, "the barrier on the lowest free path found, in meV per formula unit": {"r²SCAN+rVV10": 8.8, "r²SCAN": 9.3, "PBEsol": 8.4, "LDA": 8.3, "HSE06": 10.0, "methods_agree_on_the_sign": "yes"}, "the polarisation that reverses by the layered hexagonal structure, in μC/cm²": {"r²SCAN+rVV10": -2.2, "r²SCAN": -2.1, "PBEsol": -2.5, "LDA": -2.5, "methods_agree_on_the_sign": "yes"}}, "r²SCAN+rVV10_structure_at_the_top_by_the_layered_hexagonal_structure": {"cell_A": [[9.427, 0.0, 0.0], [0.0, 10.886, 0.0], [0.0, 0.0, 8.585]], "fractional_positions": {"Al": "0.0051 0.9967 0.9708; 0.1764 0.2472 0.9708; 0.0005 0.1655 0.2208; 0.1827 0.4171 0.2208; 0.0051 0.9967 0.4708; 0.1764 0.2472 0.4708; 0.0005 0.1655 0.7208; 0.1827 0.4171 0.7208; 0.0093 0.5011 0.9708; 0.1774 0.7477 0.9708; 0.9966 0.6678 0.2207; 0.1768 0.9177 0.2208; 0.0093 0.5011 0.4708; 0.1774 0.7477 0.4708; 0.9966 0.6678 0.7207; 0.1768 0.9177 0.7208; 0.4933 0.2604 0.9708; 0.3416 0.1659 0.2208; 0.4933 0.2604 0.4708; 0.3416 0.1659 0.7208; 0.4964 0.7451 0.9708; 0.3435 0.6526 0.2208; 0.4969 0.9127 0.2207; 0.4964 0.7451 0.4708; 0.3435 0.6526 0.7208; 0.4969 0.9127 0.7207; 0.6568 0.0036 0.9707; 0.8340 0.2550 0.9707; 0.6628 0.1766 0.2207; 0.8259 0.4266 0.2207; 0.6568 0.0036 0.4707; 0.8340 0.2550 0.4708; 0.6628 0.1766 0.7207; 0.8259 0.4266 0.7207; 0.6497 0.5034 0.9707; 0.8237 0.7443 0.9707; 0.8245 0.9101 0.2208; 0.6497 0.5034 0.4707; 0.8237 0.7443 0.4708; 0.8245 0.9101 0.7208", "B": "0.3361 0.9985 0.9708; 0.4946 0.4262 0.2208; 0.3361 0.9985 0.4708; 0.4946 0.4262 0.7207; 0.3394 0.4959 0.9708; 0.3394 0.4959 0.4708; 0.6555 0.6615 0.2207; 0.6555 0.6615 0.7207", "N": "0.9992 0.9925 0.2208; 0.1714 0.2484 0.2208; 0.0024 0.1674 0.4708; 0.1922 0.4238 0.4708; 0.9992 0.9925 0.7208; 0.1714 0.2484 0.7208; 0.0024 0.1674 0.9708; 0.1922 0.4238 0.9708; 0.0071 0.4985 0.2208; 0.1752 0.7466 0.2208; 0.0015 0.6724 0.4707; 0.1908 0.9241 0.4708; 0.0071 0.4985 0.7208; 0.1752 0.7466 0.7208; 0.0015 0.6724 0.9707; 0.1908 0.9241 0.9708; 0.3385 0.0017 0.2208; 0.5003 0.2782 0.2208; 0.3402 0.1462 0.4708; 0.4768 0.4272 0.4707; 0.3385 0.0017 0.7208; 0.5003 0.2782 0.7208; 0.3402 0.1462 0.9708; 0.4767 0.4272 0.9707; 0.3561 0.4883 0.2208; 0.5163 0.7395 0.2208; 0.3350 0.6421 0.4708; 0.4775 0.9202 0.4707; 0.3561 0.4883 0.7208; 0.5163 0.7395 0.7208; 0.3350 0.6421 0.9708; 0.4775 0.9202 0.9707; 0.6612 0.0046 0.2207; 0.8344 0.2559 0.2207; 0.6621 0.1736 0.4707; 0.8293 0.4253 0.4707; 0.6612 0.0046 0.7207; 0.8344 0.2559 0.7208; 0.6621 0.1736 0.9707; 0.8293 0.4253 0.9707; 0.6441 0.5094 0.2207; 0.8073 0.7331 0.2208; 0.6599 0.6660 0.4707; 0.8287 0.9150 0.4708; 0.6441 0.5094 0.7207; 0.8073 0.7331 0.7207; 0.6599 0.6660 0.9707; 0.8287 0.9150 0.9708"}}, "run_times": ["one route's r²SCAN+rVV10 relaxations and elastic bands in our DFT code, with starts and steps from PET-MAD (96 atoms): 610 s on 8 vCPUs (AMD EPYC).", "a search for paths with PET-MAD, and its r²SCAN+rVV10 saddles in our DFT code, 2 runs (96 atoms): 1,866 to 6,262 s each on 16 vCPUs (AMD EPYC, Intel Xeon).", "r²SCAN+rVV10 single points in our DFT code, with a search for lower electronic states and Bader charges (96 atoms): 358 s on 8 vCPUs (AMD EPYC).", "the phases, bands and saddle relaxed again in r²SCAN, in our DFT code, with steps from PET-MAD (96 atoms): 404 s on 8 vCPUs (AMD EPYC).", "r²SCAN single points in our DFT code, with a search for lower electronic states (96 atoms): 188 s on 8 vCPUs (Intel Xeon).", "the phases, bands and saddle relaxed again in PBEsol, in our DFT code, with steps from PET-MAD (96 atoms): 338 s on 8 vCPUs (AMD EPYC).", "PBEsol single points in our DFT code, with a search for lower electronic states (96 atoms): 125 s on 8 vCPUs (Intel Xeon).", "the phases, bands and saddle relaxed again in LDA, in our DFT code, with steps from PET-MAD (96 atoms): 504 s on 8 vCPUs (AMD EPYC).", "LDA single points in our DFT code, with a search for lower electronic states (96 atoms): 76 s on 8 vCPUs (Intel Xeon).", "HSE06 single points in our DFT code, with a search for lower electronic states (96 atoms): 845 s on 16 vCPUs (Intel Xeon).", "r²SCAN+rVV10 single points in our DFT code, with a search for lower electronic states and Berry phases (96 atoms): 52 s on 16 vCPUs (AMD EPYC).", "r²SCAN single points in our DFT code, with a search for lower electronic states and Berry phases (96 atoms): 252 s on 8 vCPUs (Intel Xeon).", "PBEsol single points in our DFT code, with a search for lower electronic states and Berry phases (96 atoms): 172 s on 8 vCPUs (Intel Xeon).", "LDA single points in our DFT code, with a search for lower electronic states and Berry phases (96 atoms): 160 s on 8 vCPUs (Intel Xeon)."]}